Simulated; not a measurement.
{"formula": "La5Ag2Au5", "space_group": "C2/m", "property": "optical response and colour of a metal", "method": {"name": "r²SCAN", "program": "dft", "known_error": "In our tests on 21 metals, its reflectance near 633 nm missed the measured one by 4 percentage points in the median, but by 19 to 28 in copper, TiN and AuAl₂, and in an earlier test by 38 in VN."}, "notes": ["The spectrum is that of independent particles, without local fields or spin–orbit coupling. The free electrons' damping isn't calculated, but taken as 0.1 eV. The transitions between bands are smeared by 0.1 eV, and their lifetimes, which would smooth peaks and dips, are left out.", "A reflectance is a flat surface's at normal incidence, and the colour is that of its mirror reflection in daylight. They and ε are means over polarisations. The film is free-standing and has that mean ε, and the sunlight is AM1.5G. The sphere is far smaller than the wavelength, and a value for a range is a mean over photon energy.", "r²SCAN puts the filled d bands of Au too high, so any transitions from them begin too low, in a true metal by some tenths of an eV. r²SCAN misplaces the f levels of La, so the transitions from or to them are unreliable.", "The lowest plasmon is taken as the first energy at which ε₁ rises through zero with an ε₂ under 2, or under 5 if that zero is sharp. The strongest peak of energy loss can lie far higher. Over 8 eV ε₁ often grazes zero, so the plasmon can be many eV wide, and another zero could have counted. Its energy hasn't been tested against measurement."], "values": {"unscreened_plasma_energy_of_free_electrons_eV": 2.97, "least_unscreened_plasma_energy_over_polarisations_eV": 2.27, "polarisation_of_plasmon_and_onset": "in the direction in which the crystal conducts best", "lowest_plasmon_eV": 11.51, "interband_onset_eV": null, "reflectance_percent": {"450 nm": 46, "550 nm": 58, "633 nm": 64, "650 nm": 64}, "permittivity_at_633_nm": {"ε1": -8.7, "ε2": 12}, "interband_ε2": {"0.5 eV": 96, "0.75 eV": 56, "1 eV": 40, "1.25 eV": 29, "1.5 eV": 20, "2 eV": 11, "3 eV": 6.1, "5 eV": 7.9}, "plasmonic_quality_−ε1/ε2_at_633_nm": 0.71, "colour_CIELAB": {"L*": 81, "a*": 0, "b*": 12, "C*": 12}, "sunlight_absorbed_by_an_opaque_piece_percent": 37, "daylight_through_a_10_nm_film_percent": 39, "width_of_hyperbolic_range_eV": 0.0, "absorption_of_a_small_sphere_in_water_um2_per_um3": {"400 to 700 nm": 31, "700 to 1350 nm": 5.2}, "mean_interband_ε2_from_800_to_2500_nm": 43}, "structure": {"cell": {"a": 16.669, "b": 4.329, "c": 11.71, "beta": 131.72}, "sites": [["La", "2a", 0, 0, 0], ["La", "4i", 0.0934, 0, 0.4082], ["La", "4i", 0.1984, 0, 0.8176], ["Ag", "4i", 0.36, 0, 0.7374], ["Au", "2d", 0, 0.5, 0.5], ["Au", "4i", 0.2685, 0, 0.3394], ["Au", "4i", 0.4251, 0, 0.1416]], "relaxed_in": "r²SCAN", "starting_structure": "a calculated one from the Alexandria database"}, "ground_state": {"method": "r²SCAN", "program": "dft", "energy_above_hull_meV_per_atom": 66, "magnetic_order": "none"}, "notes_on_the_results": {"notes": ["The free electrons' plasma energy is 2.97 eV (3.7 along b, 2.7 at 12° from a and 2.3 at 53° from c). The plasmon is given for light polarised in the direction in which the crystal conducts best. That polarisation's ε₁ first rises through zero at 3.46 eV, but with an ε₂ of 4.8 that is too damped to count as a plasmon. With such a loss a zero counts only if its width is under a fifth of its energy, and this one's width is more than that energy. The lowest zero that is sharp, or has little loss, is the plasmon at 11.51 eV.", "Up to 8 eV, the mean ε₂ of the transitions between bands has a local peak of 7.9 at 5.0 eV. For light polarised in the direction in which the crystal conducts best, the ε₂ of the transitions between bands is already over 1 at 0.3 eV, the lowest energy that is looked at, so no onset is given. A clear window, in which it stays under 1 just above the plasmon, is looked for only where the plasmon lies under 5 eV.", "At 633 nm, depending on the polarisation, the reflectance runs from 62 to 66%, a contrast of 4 points.", "The absorption of a small sphere of it in water has no strong, clear peak between 0.5 and 5 eV. The sphere's plasmon needs ε₁ near −3.5 and a small ε₂.", "From 2.99 eV to 3.62 eV, ε₁ is negative for one polarisation and positive for another, and that is the widest of several such stretches. But to count as hyperbolic it has to be larger in size than ε₂ in both, and no such range is 0.05 eV wide. Within that stretch it comes nearest at 3.20 eV, where ε is −1.1 + 5.0i along b and 0.78 + 7.3i nearly perpendicular to the ab plane."]}, "run_times": {"this_property": ["r²SCAN single point with independent-particle optics (12 atoms, 192 k-points, 244 bands, k·p interpolation between the k-points): 3.0 min on 16 vCPUs (Intel Xeon)."]}}